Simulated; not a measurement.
{"formula": "Y1.792In0.208O3", "space_group": "Ia-3", "property": "random alloy", "of": {"alloy": "(Y1-xInx)2O3", "x": 0.104}, "method": {"name": "r²SCAN on a special quasirandom cell of 120 atoms, at 0 K and without the entropy of mixing; the gap is HSE06's without spin–orbit coupling, self-consistent on one k-point, plus what a dense mesh adds in the end members, and with degenerate band edges averaged", "program": "The DFT code, and icet 4.0 for the arrangement", "known_error": "In our tests on crystals other than halides to which it gave 4 to 6 eV, HSE06 missed 14 measured band gaps by 0.4 eV on average, nearly always too narrow, and 28 edges of absorption by as much, either way; in 15 alloys, mostly of tetrahedral semiconductors, its bowing was 0.2 eV off on average."}, "notes": ["In our tests two codes' mixing energies differed by up to 1.3 meV per atom, which here would be 0.03 eV in the interaction parameter.", "The distances are means over each shared site's 6 nearest atoms.", "In is spread evenly over 2 kinds of site, though real atoms may prefer one.", "The formation energy is relative to hcp Y (ferromagnetic in r²SCAN, unlike the real metal; the moments lower it by about 40 meV per atom), tetragonal In and O₂ molecules.", "Our list of phases has no other structure of this formula, so none was compared."], "values": {"band_gap_eV": 4.98, "band_gap_with_spin_orbit_eV": 4.98, "gap_type": "indirect", "valence_top_at": "H", "conduction_bottom_at": "Γ", "least_direct_gap_eV": 5.12, "bowing_at_this_x_eV": 4.2, "end_members_gaps_in_this_structure_eV": {"Y2O3": 5.65, "In2O3": 2.6}, "mixing_energy_meV_per_atom": 12.6, "interaction_parameter_eV_per_shared_site": 0.337, "formation_energy_eV_per_atom": -3.648, "density_g_per_cm3": 5.21, "volume_Å3_per_atom": 14.75, "volume_above_vegards_law_percent": 0.1, "mean_nearest_neighbour_distances_Å": {"Y–O": 2.28, "In–O": 2.23}}, "structure": {"cell": {"a": 10.566}, "sites": [[{"Y": 0.896, "In": 0.104}, "8a", 0, 0, 0], [{"Y": 0.896, "In": 0.104}, "24d", 0.2823, 0, 0.25], ["O", "48e", 0.0981, 0.1411, 0.6299]], "relaxed_in": "r²SCAN", "starting_structure": "one between the relaxed Y2O3 and In2O3, both begun in the structure of Y2O3, which is a measured one from the Crystallography Open Database"}, "ground_state": {"method": "r²SCAN", "program": "dft", "energy_above_hull_meV_per_atom": 13}, "notes_on_the_results": {"notes": ["The bowing is of the gap from H to Γ, which is 5.68 eV in Y2O3 and 2.74 in In2O3.", "The structure is the supercell's average, in Y2O3's symmetry, and the atoms lie up to 0.09 Å from its sites. A learned potential took the relaxation's first steps, and DFT finished it."]}, "run_times": {"this_property": ["The learned potential PET-MAD, first guess at the structure, which DFT may not use, 2 runs (40 atoms): 11 to 13 s each on 4 vCPUs.", "r²SCAN single point, 6 runs (40 atoms): from 15 s (4×4×4 k-mesh) to 59 s (3×3×3 k-mesh, spin-polarised) on 4 vCPUs, summing to 3.6 min.", "r²SCAN single point (40 atoms, 5×5×5 k-mesh): 11 s on 16 vCPUs (Intel Xeon).", "r²SCAN relaxation, 5 runs: from 9 s (40 atoms, 3×3×3 k-mesh, 2 steps) to 4.1 min (120 atoms, 2×2×2 k-mesh, 4 steps) on 16 vCPUs, summing to 6.0 min.", "r²SCAN single point with band energies, 2 runs (40 atoms, 3×3×3 k-mesh): 2 s (bands at 12 k-points) and 3 s (bands at 26 k-points) on one H100 GPU.", "r²SCAN single point with band energies, 2 runs: 28 s (40 atoms, 3×3×3 k-mesh, bands at 25 k-points) and 6.1 min (120 atoms, 1 k-point, bands at 14 k-points) on 16 vCPUs.", "r²SCAN single point with band energies, 3 runs (40 atoms): from 17 s (3 k-points, bands at 3 k-points) to 22 s (3×3×3 k-mesh, bands at 2 k-points) on 4 vCPUs (Intel Xeon), summing to 57 s.", "The learned potential PET-MAD, relaxations of the shaken end members, with the choice of their supercell (120 atoms): 39 s on 4 vCPUs (Intel Xeon).", "HSE06 single point with band energies, 3 runs (40 atoms, bands at 3 k-points): from 2.3 min (3 k-points) to 2.9 min (2×2×2 k-mesh) on 16 vCPUs, summing to 7.9 min.", "HSE06 single point with band energies (40 atoms, 3×3×3 k-mesh, bands at 3 k-points): 1.8 min on 32 vCPUs (AMD EPYC).", "icet and the learned potential PET-MAD, search for a special quasirandom structure, and its relaxation to start DFT from (120 atoms): 36 s on 4 vCPUs (Intel Xeon).", "r²SCAN+SOC single point with band energies, 2 runs (40 atoms, 3 k-points, bands at 3 k-points): 96 s to 1.8 min each on 16 vCPUs.", "HSE06 single point with unfolded bands (120 atoms, 1 k-point, bands at 3 k-points): 34 min on 16 vCPUs (AMD EPYC).", "Together these used 17 vCPU-hours and 5 s of an H100.", "Its runs, timed or not, include those on its pure end members."]}}